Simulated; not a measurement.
{"formula": "Ba6P3O", "space_group": "Cmc2_1", "property": "orbital make-up of the electronic states", "method": {"name": "r²SCAN+rVV10, with Löwdin's projections of the states", "program": "our DFT code", "known_error": "In our tests on 61 crystals, our DFT code and VASP agreed within 0.05 eV on a centre and 1 point on a share nine times in ten, but another choice of orbitals often changes a share by 10 to 60% of itself, and typically moves a centre by 0.1 eV, or by 0.3 for an early metal's d and 0.7 for a metal's p."}, "notes": ["Our DFT code projects the states on free atoms' orbitals, made orthogonal by Löwdin's method, and our own script averages over energy, so counts and shares are approximate.", "A shell's centre is the mean energy of the middle 80% of its filled states, over all its element's atoms, and its marks are the means around their 10% and 90% points. Its count includes its share of the bonds, so a formally empty shell has one too.", "What a shell has below the lowest energy that is counted, as in the 2s bands of N, O and F, is left out, so its count can be short.", "Energies are from the Fermi level, and states are counted down to −12 eV, or −17 for Ba 5p. A shell may have gaps between its marks, so its centre is a mean and needn't be a level. Weight in a distant band can pull a mark far out, and the centre too.", "Densities of states are of both spins, and are converged to about 5%, except beside narrow peaks and in dips. Those at the Fermi level are averaged over about 0.1 eV, so beside a steep edge they take in its tail.", "The rest of the states lies in shells that aren't named, such as most elements' outer s, or in no orbital, as between the atoms. Most metals' empty p shells aren't projected on, so their neighbours' counts and shares take in part of that weight.", "The empty d shell of Ba is projected on for the shares, and not for the counts.", "The d shell of Ba is wide enough to take in part of the neighbours' states, so its weight at the Fermi level can be too high.", "These states are calculated without spin–orbit coupling, which would split Ba 5p.", "The remaining notes are on the crystal's structure and ground state.", "r²SCAN+rVV10 can give a metal moments that are too large, or that the real one lacks, and can choose the wrong order."], "caution": "The crystal's structure or ground state is in some doubt; see the notes after the results.", "values": {"filled_shells": {"Ba 5p": {"electrons_per_atom": 5.9, "centre_eV": -14.19, "lower_mark_eV": -14.6, "upper_mark_eV": -13.6}, "P 3p": {"electrons_per_atom": 4.8, "centre_eV": -2.03, "lower_mark_eV": -2.6, "upper_mark_eV": -1.6}, "O 2p": {"electrons_per_atom": 5.3, "centre_eV": -3.89, "lower_mark_eV": -4.0, "upper_mark_eV": -3.7}}, "states_at_the_fermi_level_per_eV_per_atom": 0.24, "mean_states_per_eV_per_atom_in_ranges_from_the_fermi_level": {"−1.5 to 0 eV": 0.1, "−0.3 to 0 eV": 0.25, "0 to 0.3 eV": 0.21, "0 to 1.5 eV": 0.72}, "shares_at_the_fermi_level_percent": {"Ba 5d": 68, "P 3p": 10, "O 2p": 1, "the rest": 21}, "states_at_the_fermi_level_per_eV_per_atom_of_its_element": {"Ba 5d": 0.28, "P 3p": 0.085, "O 2p": 0.024}}, "structure": {"cell": {"a": 12.426, "b": 15.492, "c": 7.507}, "sites": [["Ba", "4a", 0, 0.0365, 0], ["Ba", "4a", 0, 0.212, 0.4844], ["Ba", "8b", 0.1515, 0.2607, 0.9964], ["Ba", "8b", 0.1534, 0.4837, 0.4661], ["P", "4a", 0, 0.3796, 0.7447], ["P", "8b", 0.1817, 0.1051, 0.6967], ["O", "4a", 0, 0.1787, 0.1475]], "relaxed_in": "r²SCAN+rVV10", "starting_structure": "a calculated one from the Alexandria database"}, "ground_state": {"method": "r²SCAN+rVV10", "program": "our DFT code", "energy_above_hull_meV_per_atom": 58, "magnetic_order": "ferromagnetic", "kind_of_order_is_decided_in_this_method": false}, "notes_on_the_results": {"notes": ["Within 1.5 eV of the Fermi level the density of states, per eV and atom and averaged over about 0.1 eV, is highest (1.18) at +0.85 eV. Unaveraged, it is under 0.002, as in a gap or a very light band, from about −1.42 to −0.57 eV.", "The remaining notes are on the crystal's structure and ground state.", "The magnetic order is undecided, since no order with opposed spins was tried."]}, "run_times": {"this_property": ["Our DFT code, r²SCAN+rVV10 single point with density of states, 2 runs (20 atoms, 80 k-points, 441-point k-mesh for the density of states, spin-polarised): 5.0 to 5.3 min each on 16 vCPUs (AMD EPYC).", "Of these, the runs added for the analysis of the shells (methods run: r²SCAN+rVV10) used 85 vCPU-minutes.", "Of these, the runs added for the analysis of the Fermi level (methods run: r²SCAN+rVV10) used 80 vCPU-minutes.", "A calculation may also rest on runs that weren't added for it."]}}